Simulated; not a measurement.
{"material": "amorphous Si₆₉B₂₀Zn₁₁ oxide", "family": "silicate glasses and oxynitrides", "design": {"base": "Si", "second": "Zn", "second_percent": 11, "third": "B", "third_percent": 20, "fourth": null, "fourth_percent": 0, "nitrogen": 0}, "nominal_atomic_percent": {"B": 7.17, "O": 64.16, "Si": 24.73, "Zn": 3.94}, "method": "One cell of this glass, which learned potentials quenched from the melt and DFT then relaxed. One cell's values scatter about the glass's. Springs kept the hot anions from pairing. So fast a quench leaves more disorder than a real glass has, and the composition may really crystallise or unmix. VASP then calculated the cells in r²SCAN+rVV10 at one k-point, without spin. A cell counts as relaxed if no force is over 0.15 eV/Å. A learned potential proposes how the ions follow a strain or a field, and directions in which it slides are pinned. That can leave one cell's modulus a fifth too high. The moduli are Voigt's averages, an upper bound. Neighbours are counted within 1.32 times the cation's usual distance to its three nearest anions, and their means are over the cations. The mean bond length averages each kind of bond's median. The formation energy is from the elements' crystals and molecules, whose runs had their own cutoff and k-meshes, with no correction. The electrons' responses are plain r²SCAN's. The spectrum is of independent electrons on a finer mesh, with the empty bands raised by HSE06's shift. Tauc's line is fitted where α is 30,000 to 200,000 per cm, and no gap is given where it ends well below the cells' lowest transitions. The index is at 633 nm, from ε∞ in a finite field, with that spectrum's dispersion.", "check_against_measurements": {"summary": "Against measurements on dense films and bulk glasses of oxides and oxynitrides, this method's mean error, and its root-mean-square error in a change, were: density 1% low and 5% (45 cases); Young's modulus 18% low and 21% (29 cases); index 1% high and 3% (34 cases); dielectric constant κ 3% low and 37% (76 cases); Tauc gap 13% low and 23% (31 cases, and 1 with no value). Over amorphous materials of all sorts, they were 1% high and 2% for 50 bond lengths, and 1% high and 13% for 53 coordination numbers. No formation energy or thermal conductivity was compared.", "properties": {"density": {"bar": "met", "least_change_taken_as_resolved": "12%"}, "Young's modulus": {"bar": "missed, with an error in a change of 21% (23% among films), against a bar of 11% and 64% for predicting no change", "least_change_taken_as_resolved": "26%"}, "refractive index": {"bar": "missed, with an error in a change of 4.1% among films, against a bar of 3.5% and 19% for predicting no change", "least_change_taken_as_resolved": "7%"}, "dielectric constant κ": {"bar": "missed, with an error in a change of 37% (45% among films), against a bar of 15% and 90% for predicting no change", "least_change_taken_as_resolved": "57%"}, "Tauc gap": {"bar": "missed, with an error in a change of 23%, against a bar of 9% and 39% for predicting no change", "least_change_taken_as_resolved": "26%"}, "mean bond length": {"bar": "missed, with an error in a change of 2.7% among films, against a bar of 2% and 22% for predicting no change", "least_change_taken_as_resolved": "4%"}, "mean coordination number": {"bar": "missed, with an error in a change of 13% (15% among films), against a bar of 10% and 69% for predicting no change", "least_change_taken_as_resolved": "17%"}}}, "atoms_in_the_cell": {"B": 8, "O": 66, "Si": 25, "Zn": 4}, "density_g_per_cm3": 2.494, "youngs_modulus_gpa": 54.053, "mean_coordination": 3.784, "mean_bond_length_angstrom": 1.618, "formation_energy_ev_per_atom": -2.777, "static_dielectric_constant": 5.103, "refractive_index": 1.52, "tauc_gap_ev": 6.192, "bulk_modulus_gpa": 33.64, "shear_modulus_gpa": 21.933, "electronic_dielectric_constant": 2.283, "hse06_gap_between_levels_at_gamma_ev": 5.798, "failures": [], "structure_from_the_learned_potential": {"cubic_cell_side_angstrom": 11.225, "positions_angstrom": {"B": [[5.876, 5.883, 0.349], [0.297, 11.112, 9.4], [1.006, 1.198, 7.324], [2.589, 7.467, 3.186], [2.068, 11.012, 5.458], [7.1, 0.058, 4.51], [6.571, 7.571, 9.905], [3.847, 9.471, 10.539]], "O": [[1.57, 6.551, 3.31], [4.938, 10.349, 10.495], [1.36, 10.9, 2.045], [7.211, 3.297, 5.855], [10.177, 6.722, 2.064], [2.831, 0.983, 0.236], [2.752, 5.912, 8.112], [7.718, 0.44, 5.639], [8.584, 0.866, 7.938], [5.804, 0.426, 4.265], [5.431, 3.904, 2.905], [10.996, 0.118, 10.668], [6.918, 7.456, 8.58], [9.524, 7.885, 8.014], [0.539, 5.124, 0.767], [6.805, 2.351, 9.424], [3.911, 7.078, 3.182], [1.444, 4.229, 9.644], [8.867, 2.674, 3.806], [2.883, 4.365, 3.58], [7.795, 10.549, 3.598], [2.29, 8.778, 3.107], [9.373, 5.884, 10.916], [3.644, 8.543, 9.62], [7.628, 7.035, 6.287], [7.419, 2.663, 1.643], [5.893, 6.439, 10.3], [7.436, 11.102, 9.961], [0.897, 2.423, 6.698], [0.497, 1.003, 8.583], [7.673, 9.61, 7.208], [0.683, 6.781, 9.375], [6.787, 10.604, 1.155], [9.769, 1.517, 1.542], [4.144, 2.607, 9.704], [3.371, 11.007, 5.045], [8.476, 8.735, 1.874], [4.99, 2.225, 0.926], [1.753, 8.175, 7.08], [5.769, 6.67, 1.428], [10.843, 9.099, 3.013], [4.692, 3.914, 5.405], [2.956, 9.633, 0.367], [5.275, 2.015, 7.278], [1.071, 10.517, 4.663], [1.74, 0.214, 6.716], [4.43, 7.378, 6.853], [5.941, 8.829, 2.854], [0.333, 2.601, 0.07], [0.54, 9.844, 9.003], [8.515, 5.159, 4.605], [0.322, 4.948, 7.44], [6.888, 8.615, 10.674], [9.784, 3.449, 6.16], [3.801, 2.003, 3.805], [10.062, 10.44, 6.441], [8.933, 7.687, 4.175], [0.624, 4.421, 4.884], [2.525, 6.078, 5.588], [9.169, 1.938, 10.278], [5.996, 4.537, 0.387], [3.958, 11.066, 2.406], [2.738, 3.575, 0.521], [6.428, 6.573, 3.996], [5.633, 4.249, 7.918], [9.532, 4.191, 1.743]], "Si": [[1.29, 5.469, 8.648], [5.482, 7.285, 2.896], [8.6, 10.919, 6.792], [6.488, 10.193, 10.857], [2.796, 10.959, 1.277], [8.938, 2.764, 2.185], [0.126, 3.795, 6.316], [1.858, 5.333, 4.354], [9.65, 8.053, 2.765], [10.394, 1.51, 0.025], [7.866, 6.624, 4.747], [1.036, 9.808, 3.205], [4.204, 3.544, 3.897], [4.25, 0.457, 3.869], [5.992, 3.346, 1.493], [7.246, 9.667, 2.369], [8.603, 3.627, 5.087], [10.181, 5.492, 1.014], [5.414, 2.742, 8.749], [2.877, 7.016, 6.854], [8.021, 1.259, 9.383], [5.744, 3.351, 6.453], [8.018, 8.068, 7.482], [1.239, 3.911, 11.206], [3.662, 2.34, 0.028]], "Zn": [[5.324, 6.226, 7.981], [1.833, 8.393, 9.174], [9.996, 6.894, 9.526], [0.044, 9.215, 7.156]]}}, "structure_relaxed_by_dft": {"cubic_cell_side_angstrom": 11.193, "positions_angstrom": {"B": [[5.846, 5.854, 0.34], [0.305, 11.066, 9.384], [1.027, 1.194, 7.318], [2.57, 7.448, 3.172], [2.087, 10.97, 5.453], [7.088, 0.083, 4.489], [6.535, 7.563, 9.881], [3.852, 9.447, 10.486]], "O": [[1.54, 6.54, 3.305], [4.924, 10.353, 10.445], [1.345, 10.882, 2.033], [7.169, 3.295, 5.823], [10.141, 6.711, 2.048], [2.808, 0.976, 0.222], [2.765, 5.899, 8.094], [7.705, 0.474, 5.619], [8.586, 0.889, 7.915], [5.798, 0.463, 4.229], [5.397, 3.884, 2.89], [10.961, 0.097, 10.65], [6.897, 7.464, 8.56], [9.504, 7.875, 7.977], [0.538, 5.107, 0.775], [6.786, 2.337, 9.404], [3.892, 7.06, 3.184], [1.454, 4.221, 9.626], [8.859, 2.659, 3.818], [2.844, 4.348, 3.546], [7.778, 10.52, 3.59], [2.273, 8.76, 3.086], [9.342, 5.854, 10.872], [3.673, 8.497, 9.58], [7.597, 7.03, 6.265], [7.401, 2.64, 1.662], [5.851, 6.416, 10.252], [7.45, 11.062, 9.927], [0.911, 2.42, 6.694], [0.515, 0.997, 8.578], [7.651, 9.61, 7.182], [0.689, 6.775, 9.357], [6.76, 10.607, 1.153], [9.753, 1.497, 1.56], [4.124, 2.592, 9.671], [3.388, 10.953, 5.028], [8.445, 8.72, 1.844], [4.987, 2.188, 0.916], [1.749, 8.146, 7.04], [5.735, 6.644, 1.414], [10.797, 9.093, 3.001], [4.636, 3.882, 5.387], [2.944, 9.602, 0.34], [5.261, 1.989, 7.252], [1.08, 10.482, 4.663], [1.766, 0.216, 6.708], [4.437, 7.349, 6.818], [5.924, 8.803, 2.84], [0.354, 2.581, 0.085], [0.54, 9.797, 8.979], [8.515, 5.148, 4.609], [0.328, 4.945, 7.425], [6.837, 8.596, 10.671], [9.741, 3.43, 6.19], [3.754, 1.984, 3.764], [10.046, 10.419, 6.419], [8.896, 7.677, 4.154], [0.591, 4.404, 4.872], [2.516, 6.037, 5.57], [9.158, 1.949, 10.263], [5.984, 4.509, 0.379], [3.952, 11.014, 2.383], [2.751, 3.57, 0.538], [6.412, 6.536, 3.972], [5.599, 4.231, 7.894], [9.502, 4.175, 1.747]], "Si": [[1.295, 5.461, 8.632], [5.458, 7.258, 2.884], [8.584, 10.915, 6.766], [6.471, 10.185, 10.822], [2.78, 10.921, 1.263], [8.922, 2.745, 2.198], [0.121, 3.78, 6.315], [1.825, 5.312, 4.335], [9.612, 8.042, 2.745], [10.377, 1.496, 0.044], [7.842, 6.603, 4.732], [1.025, 9.793, 3.198], [4.161, 3.524, 3.872], [4.243, 0.449, 3.844], [5.977, 3.319, 1.488], [7.221, 9.651, 2.355], [8.58, 3.613, 5.093], [10.147, 5.472, 1.012], [5.398, 2.722, 8.72], [2.881, 6.993, 6.816], [8.017, 1.266, 9.36], [5.705, 3.335, 6.427], [7.988, 8.064, 7.454], [1.25, 3.897, 11.187], [3.655, 2.323, 0.028]], "Zn": [[5.266, 6.2, 8.017], [1.853, 8.378, 9.14], [9.965, 6.882, 9.494], [0.018, 9.148, 7.14]]}}, "run_times": ["melt and quench on the learned potential PET-MAD-S 1.6 (with VASP's single points, to correct its pressure), 6 runs (98 to 103 atoms): 3,633 to 7,076 s each on 4 vCPUs (AMD EPYC, Intel Xeon).", "r²SCAN+rVV10 relaxation in VASP, 6 runs (98 to 103 atoms): 711 to 5,343 s each on 16 vCPUs (AMD EPYC).", "r²SCAN response to a field in VASP, 4 runs (98 to 103 atoms): 1,157 to 3,457 s each on 16 vCPUs (AMD EPYC).", "r²SCAN+rVV10 force constants in VASP, 4 runs (98 to 103 atoms): 1,461 to 2,132 s each on 16 vCPUs (AMD EPYC, Intel Xeon).", "r²SCAN+rVV10 elastic constants in VASP, 6 runs (98 to 103 atoms): 2,044 to 3,282 s each on 16 vCPUs (AMD EPYC, Intel Xeon).", "HSE06 levels in VASP, 4 runs (98 to 103 atoms): 172 to 299 s each on 16 vCPUs (AMD EPYC).", "r²SCAN optical spectrum in VASP, 4 runs (98 to 103 atoms): 503 to 984 s each on 16 vCPUs (AMD EPYC).", "r²SCAN response to a field in VASP (again, by damped steps, as the Born charges had missed their sum rule), 2 runs (98 to 103 atoms): 2,228 to 3,844 s each on 16 vCPUs (AMD EPYC)."]}